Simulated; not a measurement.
{"formula": "La2NiMnO6", "space_group": "R-3", "property": "Raman spectrum", "method": {"name": "harmonic modes at Γ, from force constants by displacements in r²SCAN+U, and Raman tensors by perturbation theory in PBEsol, with Placzek's formula for a powder's areas at 532 nm and 300 K, off resonance", "program": "The DFT code, with our own scripts for the modes, their symmetries and their areas", "known_error": "In our tests on 11 magnets with a gap, ten of them with a U, half of 62 measured Raman lines were met within 1.2%, and nine in ten within 3.8%."}, "notes": ["Strongest means of largest area. Widths aren't calculated, and a narrow line may stand taller.", "At third order the DFT code takes a magnet only in a GGA without a U, whose gap is usually far too narrow, and the response may then be several times too large. So the lines' areas, the permittivity and any longitudinal frequency are unsettled, and nothing that rests on them counts as a value.", "Only a few kinds of bond are examined in naming a mode's motion, so it may also stretch others.", "Scattering by magnons is left out.", "The remaining notes are on the crystal's structure and ground state.", "In our tests on oxides, the gap in r²SCAN with a U missed measured ones by 0.5 eV on average, and was about as often too wide as too narrow.", "r²SCAN+U can choose the wrong magnetic order, or give one to a crystal that really has none."], "caution": "Some of these results are doubtful; see the notes after them.", "values": {"lines_allowed_by_symmetry": 8, "strongest_line_cm-1": null, "strongest_line_percent_of_area": null, "strongest_line_efficiency_1e-9_per_cm_per_sr": null, "total_efficiency_1e-9_per_cm_per_sr": null, "lines": [{"frequency_cm-1": 51, "symmetry": "Eg", "area_percent_of_strongest": null, "kinetic_energy_and_motion": "O 83%, La 17%"}, {"frequency_cm-1": 120, "symmetry": "Ag", "area_percent_of_strongest": null, "kinetic_energy_and_motion": "La 99%"}, {"frequency_cm-1": 166, "symmetry": "Eg", "area_percent_of_strongest": null, "kinetic_energy_and_motion": "La 83%, O 17%"}, {"frequency_cm-1": 267, "symmetry": "Ag", "area_percent_of_strongest": null, "kinetic_energy_and_motion": "O 100%"}, {"frequency_cm-1": 376, "symmetry": "Ag", "area_percent_of_strongest": null, "kinetic_energy_and_motion": "O 99%"}, {"frequency_cm-1": 432, "symmetry": "Eg", "area_percent_of_strongest": null, "kinetic_energy_and_motion": "O 100%"}, {"frequency_cm-1": 530, "symmetry": "Eg", "area_percent_of_strongest": null, "kinetic_energy_and_motion": "O 100%; stretches Ni–O and Mn–O"}, {"frequency_cm-1": 666, "symmetry": "Ag", "area_percent_of_strongest": null, "kinetic_energy_and_motion": "O 100%; stretches Mn–O and Ni–O"}], "optical_modes_by_where_symmetry_allows_them": {"Raman": "4Ag + 4Eg", "infrared": "5Au + 5Eu"}, "mean_electronic_permittivity_in_PBEsol": null}, "structure": {"cell": {"a": 5.521, "c": 13.227}, "sites": [["La", "6c", 0, 0, 0.2501], ["Ni", "3a", 0, 0, 0], ["Mn", "3b", 0, 0, 0.5], ["O", "18f", 0.0127, 0.4463, 0.2483]], "relaxed_in": "r²SCAN+U (U = 2.4 eV on Ni and 1.7 eV on Mn)", "starting_structure": "a calculated one from the Open Quantum Materials Database"}, "ground_state": {"method": "r²SCAN+U", "program": "dft", "energy_above_hull_meV_per_atom": 0, "magnetic_order": "ferromagnetic"}, "notes_on_the_results": {"notes": ["By the unsettled areas, the line of largest area, at 666 cm⁻¹ and of symmetry Ag, has an efficiency of 29891 × 10⁻⁹ per cm and steradian, and 65% of the area of all the lines. Together, they have 46059 × 10⁻⁹ per cm and steradian.", "In the vibration at 666 cm⁻¹, with the largest move of an atom taken as 0.1 Å, the first-order changes of length include +0.10 Å for Mn–O (1.90 Å long) and −0.10 Å for Ni–O (2.03 Å long).", "With a least direct gap of only 0.85 eV in PBEsol, the Raman strengths are rough, and in our test a gap of 1.2 eV gave ZnO the wrong strongest line. They grow fast as a gap narrows, so any error in the gap shows in them, and a laser of 2.33 eV that is near the real gap, or above it, gives other strengths, by resonance.", "A separate calculation of its harmonic spectrum, by frozen waves, found no imaginary mode at its own wavevectors."]}, "run_times": {"this_property": ["r²SCAN+U finite-difference Γ-point phonons with their ground state (10 atoms, 5×5×5 k-mesh, spin-polarised): 73 s on 16 vCPUs (AMD EPYC).", "PBEsol single point, 2 runs (10 atoms, spin-polarised): 5 s (80 k-points) and 13 s (7×7×7 k-mesh) on 4 vCPUs (AMD EPYC).", "PBEsol DFPT Raman tensors and χ⁽²⁾ with their ground state (10 atoms, 5×5×5 k-mesh, 8×8×8 non-uniform k-mesh for the field's response in a reduced basis, spin-polarised): 15 min on 16 vCPUs (AMD EPYC).", "PBEsol single point with band energies (10 atoms, 7×7×7 k-mesh, bands at 176 k-points, spin-polarised): 10 s on 16 vCPUs (AMD EPYC).", "PBEsol single point with band energies (10 atoms, 7×7×7 k-mesh, bands at 29 k-points, spin-polarised): 15 s on 4 vCPUs (AMD EPYC).", "Together these used 4.4 vCPU-hours."]}}